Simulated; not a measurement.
{"material": "amorphous SiO₂/largely crystalline HfO₂ with an oxide layer of 75% Sm and 25% Al", "family": "dipole layers between amorphous silica and largely crystalline hafnia", "design": {"dopant": "Sm", "codopant": "Al", "share": 25}, "added_cations_1e14_per_cm2": {"Al": 1.81, "Sm": 5.44}, "method": "Learned potentials made this structure. NEP89 quenched the two films, and PET-MAD relaxed them, and then, with every mass set to 25 u, melted the middle of the stack at 5000 K, held it at 3200 K for 4.5 ps, cooled it to 1400 K in 9 ps and then to 100 K, and relaxed it. r²SCAN in our DFT code at 500 eV (PAW, Γ point, dipole correction) then relaxed it for up to 12 steps, towards 0.12 eV/Å. Atoms tagged 0 stayed where the potentials put them, and those tagged 2 moved as one body. The undoped stacks' and crystalline oxides' values were calculated beforehand in our DFT code, with the same PAW files. A threshold shift is the vacuum step of a blank, which is the same stack with a layer of HfO₂, less this stack's. The learned potential is poor for open 4f shells, so it melted Y in place of Sm, and only the DFT relaxation tells the two apart. There Sm is trivalent, with its 4f electrons held in the core, so their levels are left out of the gap.", "check_against_measurements": "This method missed its check: for six elements, differences between mean shifts were 0.32 V off, where 0.25 was allowed and predicting no change gives 0.44. That supports a large change's direction, and not its size. The other quantities are unchecked. Measured with Al alone, in other stacks: +40 mV for each 10¹⁴/cm² (Suarez-Segovia et al., IEEE Electron Device Letters), and +0.12 V for 0.56 nm of its oxide (Zheng et al., IEEE Transactions on Electron Devices, 2022). No measured shift was compared for Sm.", "limits": "There is no silicon channel, gate metal or fixed charge, and the layer was put at the interface by hand. The potentials have no explicit long-range electrostatics. PET-MAD's energies favour large dipoles more than r²SCAN's do, so it probably exaggerates differences between layers. The slab's free faces can set its gap. The melt's height is fixed by an assumed volume for each oxide, which the added thickness mostly repeats.", "note": "This is one small glass. Its step scatters from glass to glass by 0.6 to 1.2 V, depending on the layer, so only the mean of many is a prediction. A state's shares are as our DFT code divides it among the atoms, and another division would give other shares.", "caution": "Some of these results are doubtful; see the notes after them.", "zero_of_the_shifts": "The blank only adds HfO₂ to HfO₂, which should shift nothing, yet its vacuum step lies 0.26 ± 0.05 V from that of the stack with no layer, for an unknown cause. So the zero of these shifts is unsure by about that much, and those from the blank were mostly more negative than the measured ones.", "threshold_shift_of_all_cells_V": {"mean": -0.41, "standard_error": 0.08, "cells": 128, "mean_from_the_stack_with_no_layer": -0.145}, "r2SCAN": {"vacuum_step_hafnia_less_silica_eV": -0.993, "slab_gap_eV": 4.219, "highest_filled_state_shares": {"O": 0.95, "Si": 0.0, "Hf": 0.04, "Sm": 0.0, "Al": 0.0}, "lowest_empty_state_shares": {"O": 0.42, "Si": 0.01, "Hf": 0.53, "Sm": 0.04, "Al": 0.0}, "threshold_shift_V": -0.274, "largest_force_left_eV_per_angstrom": 0.356, "dopants": {"Al": {"effective_coordination_number": 3.93, "oxygen_bond_angstrom": 1.771, "share_of_its_oxygens_on_Si": 0.38, "share_of_its_oxygens_on_Hf": 0.75}, "Sm": {"effective_coordination_number": 5.4, "oxygen_bond_angstrom": 2.31, "share_of_its_oxygens_on_Si": 0.46, "share_of_its_oxygens_on_Hf": 0.75}}, "Si_O_Si_bridges": 42, "oxygens_on_one_Si": 14, "O_O_bonds": 0}, "structure_from_the_learned_potentials": {"cell_angstrom": [10.5, 10.5, 29.0], "elements": "O O Si O O O O O O Si Si O Si Si Si O O O Si O O O Si O O O Si Si O O Si O O O Si O Si O O Si O O O O O Si O Si O Si Si O O Si Si Si O O O O O Si O O O O Si Si O O O O Hf O O Hf Hf O O Hf O O O Hf O O O O O O O O O Hf O O O Hf Hf O O Hf O Hf O O Hf O Hf O Hf O O O Hf O Hf Hf O O O O O Hf Hf O Hf Hf Hf Hf O O O O O O Hf O O O O Hf O O Sm Sm O Al O O O O Al O O Sm Sm O Sm O O O O Sm", "tags": "01111011100000101111101111100001011011100010001001100011011011101101010121122121111122211211222211222111122221212111122222112112111111221122222211111111111111111111", "positions_angstrom": [[4.499, 5.243, 8.087], [1.849, 2.365, 9.875], [5.442, 3.375, 13.524], [6.242, 9.044, 15.26], [2.512, 0.234, 11.698], [5.368, 9.921, 7.917], [6.843, 4.274, 13.68], [5.916, 1.22, 9.894], [0.123, 6.222, 10.33], [0.792, 3.009, 8.738], [7.914, 2.068, 6.463], [8.447, 5.785, 8.597], [2.76, 0.124, 5.723], [0.438, 2.083, 5.953], [8.958, 6.219, 10.108], [2.792, 8.955, 5.31], [9.937, 7.334, 12.515], [8.56, 7.806, 10.391], [0.804, 6.871, 11.686], [8.293, 5.352, 11.323], [1.842, 8.14, 11.393], [0.823, 3.657, 5.568], [3.016, 9.231, 11.111], [6.023, 3.953, 9.844], [6.915, 7.684, 12.337], [7.903, 2.325, 10.983], [1.562, 1.569, 11.278], [3.788, 9.513, 8.111], [1.086, 4.467, 8.019], [6.609, 2.054, 5.458], [2.963, 7.455, 6.14], [5.536, 6.646, 10.228], [4.731, 3.863, 5.833], [8.684, 9.6, 12.67], [4.96, 5.197, 9.666], [4.02, 1.155, 5.304], [3.453, 5.326, 12.239], [7.246, 8.087, 17.406], [4.51, 8.818, 11.618], [8.201, 5.135, 7.14], [9.337, 1.757, 5.71], [6.716, 5.608, 6.571], [10.454, 1.21, 11.247], [8.079, 3.522, 7.167], [2.84, 0.066, 7.342], [6.01, 0.874, 8.333], [5.538, 2.614, 12.063], [5.057, 2.26, 5.991], [9.622, 5.495, 6.369], [9.484, 2.536, 11.02], [6.338, 2.585, 10.673], [3.342, 8.028, 7.617], [1.396, 0.926, 5.263], [5.08, 5.308, 6.558], [7.634, 8.568, 15.869], [5.446, 7.45, 11.681], [7.493, 1.018, 7.654], [7.319, 5.108, 17.763], [1.841, 5.708, 12.343], [1.676, 6.366, 6.157], [3.709, 4.886, 10.682], [2.092, 8.88, 14.892], [9.925, 3.187, 9.602], [4.261, 6.503, 5.76], [3.232, 9.606, 9.594], [9.762, 3.428, 12.347], [0.707, 5.04, 6.507], [8.509, 8.166, 12.002], [0.707, 1.94, 7.535], [9.599, 4.918, 14.318], [5.08, 1.998, 7.604], [3.986, 4.203, 13.323], [8.99, 4.683, 22.198], [3.793, 8.778, 18.58], [3.286, 3.28, 17.442], [3.739, 2.096, 23.304], [7.239, 2.097, 23.306], [2.468, 2.156, 19.824], [5.488, 6.046, 23.679], [0.642, 3.429, 14.159], [2.361, 0.558, 17.764], [9.001, 4.825, 20.048], [1.827, 2.43, 12.637], [4.574, 8.939, 16.47], [0.235, 8.82, 21.922], [8.992, 3.241, 23.728], [3.738, 8.819, 21.919], [5.128, 2.102, 14.505], [8.332, 9.987, 19.855], [3.743, 6.097, 21.72], [2.019, 10.154, 20.121], [1.804, 7.468, 19.651], [7.233, 8.818, 21.921], [8.983, 9.932, 22.205], [7.237, 6.099, 21.72], [8.984, 0.797, 23.678], [5.069, 2.218, 19.186], [0.208, 6.141, 19.444], [5.486, 9.935, 22.208], [7.243, 3.569, 21.912], [1.988, 3.238, 23.722], [1.658, 9.041, 18.33], [5.596, 10.319, 20.109], [3.446, 5.143, 16.35], [9.123, 2.021, 19.824], [0.239, 6.1, 21.719], [5.491, 4.685, 22.197], [5.487, 0.8, 23.685], [0.236, 7.342, 23.308], [10.486, 10.22, 18.5], [3.737, 7.343, 23.308], [1.366, 7.556, 14.44], [8.983, 8.487, 23.733], [7.406, 1.957, 17.798], [0.567, 1.312, 19.602], [8.91, 7.286, 19.571], [7.212, 1.113, 19.652], [0.237, 2.096, 23.302], [1.986, 6.043, 23.675], [3.741, 3.567, 21.91], [1.987, 0.797, 23.675], [0.235, 0.848, 21.719], [4.623, 6.845, 16.13], [8.944, 8.874, 18.34], [7.233, 7.343, 23.309], [2.054, 2.242, 15.298], [3.616, 3.785, 19.467], [1.986, 9.93, 22.203], [7.194, 6.067, 19.57], [3.889, 7.024, 19.738], [5.792, 7.419, 19.7], [4.891, 0.251, 17.259], [1.272, 10.205, 14.437], [10.43, 5.229, 17.708], [3.745, 0.848, 21.721], [1.987, 8.486, 23.731], [3.858, 0.514, 19.348], [5.373, 4.819, 20.104], [7.234, 0.849, 21.722], [0.239, 3.568, 21.908], [5.484, 8.49, 23.737], [1.991, 4.682, 22.197], [8.987, 6.045, 23.677], [5.49, 3.243, 23.723], [5.493, 2.279, 16.872], [3.191, 1.056, 13.935], [8.29, 7.226, 15.201], [1.948, 2.116, 17.047], [2.418, 8.624, 16.483], [9.879, 2.137, 14.775], [0.1, 7.793, 17.682], [1.671, 4.874, 15.391], [8.513, 4.621, 12.926], [8.811, 9.66, 16.136], [3.597, 5.655, 18.298], [9.041, 3.516, 18.175], [9.66, 0.093, 14.32], [5.145, 4.273, 15.856], [6.596, 5.859, 15.87], [4.486, 6.525, 12.622], [3.644, 9.421, 14.588], [0.47, 2.475, 17.904], [1.925, 4.809, 20.112], [10.487, 6.403, 15.722]]}, "structure_after_r2SCAN": {"cell_angstrom": [10.5, 10.5, 29.0], "elements": "O O Si O O O O O O Si Si O Si Si Si O O O Si O O O Si O O O Si Si O O Si O O O Si O Si O O Si O O O O O Si O Si O Si Si O O Si Si Si O O O O O Si O O O O Si Si O O O O Hf O O Hf Hf O O Hf O O O Hf O O O O O O O O O Hf O O O Hf Hf O O Hf O Hf O O Hf O Hf O Hf O O O Hf O Hf Hf O O O O O Hf Hf O Hf Hf Hf Hf O O O O O O Hf O O O O Hf O O Sm Sm O Al O O O O Al O O Sm Sm O Sm O O O O Sm", "tags": "01111011100000101111101111100001011011100010001001100011011011101101010121122121111122211211222211222111122221212111122222112112111111221122222211111111111111111111", "positions_angstrom": [[4.499, 5.243, 8.087], [1.819, 2.31, 9.833], [5.276, 3.401, 13.572], [5.93, 8.818, 14.978], [2.357, 0.178, 11.594], [5.368, 9.921, 7.917], [6.746, 4.274, 13.558], [5.774, 1.184, 9.889], [0.001, 6.327, 10.465], [0.792, 3.009, 8.738], [7.914, 2.068, 6.463], [8.447, 5.785, 8.597], [2.76, 0.124, 5.723], [0.438, 2.083, 5.953], [8.89, 6.248, 10.115], [2.792, 8.955, 5.31], [9.676, 7.425, 12.54], [8.328, 7.785, 10.375], [0.686, 6.962, 11.887], [8.188, 5.287, 11.226], [1.711, 8.124, 11.237], [0.823, 3.657, 5.568], [2.905, 9.169, 11.054], [5.944, 3.925, 9.799], [6.723, 7.552, 12.375], [7.792, 2.253, 10.788], [1.392, 1.476, 11.165], [3.788, 9.513, 8.111], [1.086, 4.467, 8.019], [6.609, 2.054, 5.458], [2.963, 7.455, 6.14], [5.396, 6.599, 10.237], [4.731, 3.863, 5.833], [8.309, 9.658, 12.521], [4.876, 5.15, 9.657], [4.02, 1.155, 5.304], [3.247, 5.174, 12.129], [7.025, 7.987, 17.109], [4.341, 8.704, 11.671], [8.201, 5.135, 7.14], [9.337, 1.757, 5.71], [6.716, 5.608, 6.571], [10.296, 1.108, 11.056], [8.079, 3.522, 7.167], [2.84, 0.066, 7.342], [6.01, 0.874, 8.333], [5.466, 2.662, 12.042], [5.057, 2.26, 5.991], [9.622, 5.495, 6.369], [9.353, 2.462, 10.895], [6.212, 2.563, 10.645], [3.342, 8.028, 7.617], [1.396, 0.926, 5.263], [5.08, 5.308, 6.558], [7.38, 8.584, 15.606], [5.263, 7.335, 11.703], [7.493, 1.018, 7.654], [6.992, 4.943, 17.377], [1.664, 5.564, 12.24], [1.676, 6.366, 6.157], [3.572, 4.803, 10.577], [1.807, 8.814, 14.458], [9.915, 3.215, 9.579], [4.261, 6.503, 5.76], [3.267, 9.612, 9.59], [9.525, 3.231, 12.321], [0.707, 5.04, 6.507], [8.261, 8.162, 11.973], [0.707, 1.94, 7.535], [9.458, 4.973, 14.103], [5.08, 1.998, 7.604], [3.696, 3.972, 13.154], [8.741, 4.538, 21.846], [3.496, 8.588, 18.151], [3.207, 3.139, 17.114], [3.49, 1.951, 22.952], [6.99, 1.952, 22.954], [2.298, 1.96, 19.359], [5.239, 5.9, 23.326], [0.457, 3.456, 14.028], [2.253, 0.309, 17.247], [8.75, 4.716, 19.664], [1.535, 2.356, 12.514], [4.244, 8.802, 16.141], [-0.014, 8.675, 21.57], [8.742, 3.096, 23.376], [3.489, 8.674, 21.567], [5.11, 1.911, 14.314], [8.164, 9.91, 19.626], [3.493, 5.952, 21.368], [1.791, 10.02, 19.737], [1.528, 7.35, 19.281], [6.984, 8.673, 21.568], [8.734, 9.787, 21.853], [6.987, 5.954, 21.368], [8.735, 0.652, 23.326], [4.934, 2.033, 18.926], [-0.105, 6.063, 19.109], [5.237, 9.79, 21.856], [6.994, 3.424, 21.56], [1.738, 3.094, 23.369], [1.38, 8.932, 17.95], [5.38, 10.126, 19.762], [3.279, 4.995, 16.016], [8.894, 1.952, 19.493], [-0.01, 5.955, 21.366], [5.242, 4.54, 21.845], [5.238, 0.655, 23.332], [-0.014, 7.197, 22.956], [10.256, 10.167, 18.151], [3.488, 7.198, 22.956], [1.304, 7.519, 13.65], [8.734, 8.342, 23.38], [7.306, 1.667, 17.462], [0.302, 1.205, 19.314], [8.599, 7.186, 19.25], [6.971, 1.032, 19.356], [-0.012, 1.951, 22.95], [1.737, 5.898, 23.322], [3.492, 3.422, 21.558], [1.738, 0.652, 23.323], [-0.014, 0.703, 21.367], [4.357, 6.716, 15.841], [8.65, 8.825, 18.075], [6.984, 7.198, 22.957], [1.871, 2.264, 15.082], [3.412, 3.637, 19.157], [1.737, 9.786, 21.851], [6.92, 5.916, 19.205], [3.588, 6.865, 19.39], [5.493, 7.246, 19.35], [4.776, 0.056, 16.974], [0.921, 10.131, 14.204], [10.248, 5.2, 17.354], [3.495, 0.703, 21.369], [1.737, 8.341, 23.379], [3.671, 0.323, 18.977], [5.165, 4.641, 19.759], [6.985, 0.704, 21.37], [-0.01, 3.424, 21.556], [5.235, 8.345, 23.385], [1.741, 4.538, 21.845], [8.738, 5.9, 23.324], [5.24, 3.098, 23.371], [5.399, 2.151, 16.586], [3.102, 1.098, 13.706], [8.185, 7.354, 14.913], [1.833, 1.965, 16.804], [1.929, 8.249, 16.013], [9.646, 2.361, 14.936], [-0.243, 7.755, 17.434], [1.53, 4.941, 15.126], [8.361, 4.554, 12.777], [8.426, 9.773, 15.934], [3.391, 5.486, 17.963], [8.879, 3.371, 17.669], [9.318, 0.31, 14.13], [4.962, 4.154, 15.252], [6.455, 5.897, 15.43], [4.321, 6.332, 12.597], [3.35, 9.382, 14.339], [0.375, 2.362, 17.645], [1.734, 4.663, 19.767], [10.383, 6.564, 15.402]]}, "notes_on_the_results": {"known_limit": "Where our DFT code holds a lanthanide's 4f shell in the core, it uses pslibrary's PAW files with an added f projector. That projector was set by agreement with VASP, so a repeat in VASP isn't wholly independent. "}, "run_times": ["melt and quench of 2 cells with the learned potential PET-MAD, 64 runs (164 atoms): 2,030 to 4,439 s each on 4 vCPUs (AMD EPYC, Intel Xeon).", "r²SCAN relaxation in our DFT code, 128 runs (164 atoms): 111 to 1,265 s each on 16 vCPUs (AMD EPYC, Intel Xeon).", "HSE06 single point in our DFT code, 4 runs (164 atoms): 467 to 897 s each on 16 vCPUs (AMD EPYC, Intel Xeon)."]}